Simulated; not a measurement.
{"formula": "In6IrO12", "space_group": "R-3", "property": "vacancy", "of": {"defect": "In vacancy", "charge": 0}, "method": {"name": "r²SCAN supercell, relaxed in a fixed cell", "program": "dft", "known_error": "In 25 pure metals the vacancy's energy was 0.3 eV from the measured one on average and up to 1.1 eV off, and five vacancies other than O's in compounds with a gap were 0.2 to 1.1 eV too low; no alloy or metallic compound was checked, and of magnetic compounds only two oxides, whose O vacancies were 0.3 and 0.9 eV too high."}, "notes": ["It is in an antiferromagnetic supercell of 114 atoms that repeats every 11.3 Å.", "In the compound the chemical potential of In is at most its element's, and wherever it is lower, the vacancy costs less by as much.", "Only the neutral defect was calculated, though in a crystal with a gap a charged one may cost less.", "The values leave out spin–orbit coupling.", "The remaining notes are on the crystal's structure and ground state.", "With spin–orbit coupling a gap in r²SCAN is usually too narrow, so it needn't be nearer the real one than the gap without.", "The magnetic orders were compared without spin–orbit coupling, which is strong on Ir, and can change which is lowest.", "r²SCAN can choose the wrong magnetic order, or give one to a crystal that really has none."], "caution": "The crystal's structure or ground state is in some doubt; see the notes after the results.", "structure": {"cell": {"a": 9.476, "c": 8.977}, "sites": [["In", "18f", 0.0367, 0.2514, 0.6458], ["Ir", "3a", 0, 0, 0], ["O", "18f", 0.0224, 0.2201, 0.3956], ["O", "18f", 0.0252, 0.1834, 0.8849]], "relaxed_in": "r²SCAN", "starting_structure": "a calculated one from the Alexandria database"}, "values": {"formation_energy_with_its_atom_put_in_its_element_eV": 7.97, "the_same_with_no_atom_moved_eV": 9.8, "element_as": "tetragonal In (space group I4/mmm)", "change_of_net_moment_muB": 1.0}, "ground_state": {"method": "r²SCAN", "program": "dft", "energy_above_hull_meV_per_atom": 22, "magnetic_order": "antiferromagnetic"}, "notes_on_the_results": {"notes": ["A magnetic order or a slight distortion makes its In atoms unlike, and this is the cheapest that was calculated.", "Relaxing moves the nearest atoms: 6 O by between 0.26 Å inwards and 0.26 Å outwards. That counts only the distance from the site, and the whole move is up to 1.13 Å. The distances that shorten by 0.4 Å or more, to under 3.6 Å, are 1 O–O from 3.09 to 1.31 Å, 1 Ir–O from 4.07 to 2.94 Å, 2 In–O from 3.96 to 3.34 Å, 1 In–O from 4.15 to 3.59 Å, 1 O–O from 3.15 to 2.69 Å, 1 O–O from 4.41 to 3.42 Å and 1 more, which may include new bonds.", "The crystal's gap in r²SCAN is 0.85 eV, and the vacancy leaves no level deep in it, and no free electrons or holes. Its filled levels lie up to about 0.2 eV above the valence band.", "A learned potential (PET-OMat) gave DFT its first guesses. It also pushed the atoms around this vacancy to look for other minima, and the lowest that it reached in that way led DFT to the form that counts. Such a search can miss a still lower one. 24 further starting structures for DFT had a new bond between two of the vacancy's anions, or one anion moved into the empty site. Those gave no clearly lower form. Also relaxed: In from a starting structure with an anion in the empty site, 0.04 eV higher (its largest move is O's 1.13 Å and its shortest new contact is O–O at 1.30 Å); another In from a pushed guess, 0.12 eV higher (its largest move is O's 1.17 Å and its shortest new contact is O–O at 1.30 Å); another In from a starting structure with an anion in the empty site, 0.20 eV higher (its largest move is O's 1.16 Å and its shortest new contact is O–O at 1.30 Å); a third In from a pushed guess, 0.26 eV higher; In from its first guess, 0.41 eV higher; another In from its first guess, 0.47 eV higher; a third In from its first guess, 0.47 eV higher; a third In from a starting structure with an anion in the empty site, 0.57 eV higher; In from a starting structure with an anion in the empty site, 0.59 eV higher; another In from a starting structure with an anion in the empty site, 0.64 eV higher; a third In from a starting structure with bonded anions, 0.65 eV higher; In from a starting structure with bonded anions, 0.66 eV higher; and 16 more.", "The remaining notes are on the crystal's structure and ground state.", "The ground state's band edges weren't searched for again with spin–orbit coupling, so its gap with that may be too wide.", "Without a U, the gap in r²SCAN of a compound with moments on an open d shell can be several times too narrow."]}, "run_times": {"this_property": ["The learned potential PET-OMat, relaxations of a supercell with a vacancy (113 atoms, 3 defect positions): 3.4 min on 16 vCPUs (Intel Xeon).", "r²SCAN relaxation in a fixed cell, 34 runs (8 k-points, spin-polarised): from 2.9 min (113 atoms, 11 steps) to 18 min (113 atoms, 22 steps) on 16 vCPUs, summing to 4.3 h.", "r²SCAN single point, 13 runs (spin-polarised): from 22 s (38 atoms, 24 k-points) to 12 min (113 atoms, 36 k-points) on 16 vCPUs, summing to 60 min.", "Together these used 86 vCPU-hours.", "Its runs, timed or not, include those on the perfect crystal, but not any shared ones behind its element's energy."]}}